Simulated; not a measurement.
{"property": "capture of carriers at a defect's level", "host": "α-Al₂O₃", "formula": "Al2O3", "space_group": "R-3c", "defect": "a vacancy of O", "symbol": "v_O", "level": "(0/-1)", "series": ["Capture at the levels of v_O in α-Al₂O₃", "Capture at the (0/-1) level of v_O in α-Al₂O₃, alone and with a neighbouring defect", "Capture at the (0/-1) level of defects on a site of O in α-Al₂O₃", "Capture at the (0/-1) level of a vacancy on an anion's site, in several hosts"], "method": "Every value is calculated by DFT, and not measured, in our plane-wave PAW DFT code. Each is under its method's name: the screened hybrid HSE06; DD-r²SCAN, which is r²SCAN with a share of 1/ε∞ = 0.322 of unscreened exact exchange; the middle-range hybrid HISS; or plain r²SCAN, whose gap is too narrow. The cell has 190 sites, on r²SCAN's lattice, with one mean-value k-point and smooth cutoffs centred on 510 eV (HSE06 and HISS) and 540 eV (DD-r²SCAN and r²SCAN). Each charge's start came from a search of many sites, shapes and spins in r²SCAN and HSE06, on an earlier build. HSE06 relaxed those starts. To find two states that a downhill path joins, one charge's structure is then given the other charge and relaxed. Each method relaxed both states at those spins, and followed each along the line through the minima, with closed shells kept unpolarised. Lower electronic states were searched for at both minima's structures, and not at the other points. The points take a looser SCF tolerance than the default, which moved a test's energy by under 0.2 meV. Where the carrier leaves its orbital on the defect, the difference of the two curves is extended as a straight line. Levels have Kumagai and Oba's correction (Phys. Rev. B 89, 195205), and count from that method's own band edges. The ions beyond the cell are added, as a second vibration that a point charge displaces, to the relaxation energies, Huang–Rhys factors, light, barriers and cross-sections. Cross-sections follow Alkauskas, Yan and Van de Walle (Phys. Rev. B 90, 075202), on each method's anharmonic curves. All take HSE06's electron–phonon coupling with the bands within 26 meV of the edge, uncorrected for the cell's charge, and a point charge's Sommerfeld factor at HSE06's harmonic mean mass. That analysis is by our own code. There is no spin–orbit coupling, dispersion term, vibrational entropy or narrowing of the gap by vibrations.", "lab_check": {"result": "This kind missed most of the marks that were set before it was compared with measurements. Only its levels passed. The figures are HSE06's, mostly for Si, Ge and GaN, and no gate oxide or silicon nitride was checked.", "levels": "Passed in HSE06 and DD-r²SCAN, and missed in the other two. 55 of 57 were found, and missed by 0.13 eV on average (10% of the gap), and by up to 0.67. DD-r²SCAN's missed by 0.13, HISS's by 0.18 and r²SCAN's by 0.28. Differences within a host missed by 0.14 eV, which is 90% of their mean size, though those over 0.2 eV had the right sign in 93% of pairs. The only three in oxides (Ga₂O₃ and ZnO) were all about 0.4 eV too shallow (34 to 71% of their depth). HSE06's gaps of GaN and AlN are 8% too narrow, and the other hybrids' 5 to 16% too wide. Oxides' gaps may be further off.", "relaxation_energies": "Missed. 20 were too large by 0.17 eV on average (53% of the measured mean), as an offset and not a factor, and the other hybrids' were larger still. In GaN about 0.07 eV of that comes from how the measured ones are defined. Changes within a host were good to 28%, and those over 0.1 eV had the right sign in 96% of pairs. Ten phonon energies were 37% too low, largely as they leave out the ions beyond the cell.", "light": "Missed. All 16 energies were too low, by 0.45 eV on average (17%; DD-r²SCAN's missed by 12% and HISS's by 11%) and by up to 1.3 in ZnO, though changes over 0.2 eV within a host all had the right sign. Ten widths in GaN were within 11% on average, but their order was unreliable.", "cross_sections": "Missed badly. 30 of 44 got a value. The 16 that release under three times their relaxation energy were off by a median factor of 10, and by up to 10⁵. The other 14 were off by a median factor of about 6,000, and by up to 10¹⁰ or more, nearly all too low, as were all 7 at attractive centres.", "barriers": "Missed. The cross-sections' own had a value for only 11, which missed by 0.02 eV on average, or as much as their size. Of the 16 classical barriers on the curves, 8 were under 0.1 eV, and the rest were 0.12 to 2.3 eV. So a high barrier or a small cross-section here doesn't show that the real capture is slow."}, "known_error": "A random sample, of 69 levels of 25 defects, was repeated in HSE06 in a cell about twice as large, at one k-point. In gaps over 2 eV the levels moved by 0.3% of the gap on average, the relaxation energies by 1.5% of their mean and the barriers by 5% of theirs. In narrower gaps those were 1.3%, 7% and 27%, the last mostly in a few cases. Cross-sections typically moved under twofold, but at worst by over 10⁵ (in Ge). By the later, fuller set of those repeats, about one in nine distances between the minima, and one in seven Huang–Rhys factors, moved by 10% or more. Searching 26 crossings in all coordinates changed their barriers by about 20% of their mean, and lowered 5 by over 0.1 eV. In a small cell, VASP's HSE06 repeated 172 sums of the two relaxation energies to 0.3% of their mean in the wider gaps, and to 0.5% in the narrower. In one more it ended in another electronic state, and was 55% higher. A barrier that rests on an extended curve is rough. Searching 61 defects again, with three times the random moves, found a lower state at 7 of their 183 stable charges (4%).", "definitions": "Q is the mass-weighted distance along the straight line from the higher charge's minimum (x = 0) to the lower's (x = 1). A charge's relaxation energy is its energy at the other's structure above its own minimum. Its phonon energy is from the cell's curvature along Q about that minimum, and its Huang–Rhys factor counts the phonons in its relaxation. A barrier on the curves is the least classical energy at which the two states meet, with the carrier at its band's edge. Tunnelling or a crossing off the line can make a real activation energy far lower, and a repulsive centre's field adds to it. Marcus's is (released − λ)²/4λ, for the mean relaxation energy λ, where the two are within twofold. A capture is inverted if it releases more than the final charge's relaxation energy. Light's energies are vertical ones, between the level and that band's edge. They're given where they lie in the gap and both charges keep the carrier on the defect, and don't show that it glows. A width is at half height, for a Gaussian. It takes one vibration along the line for all those in the cell, and so is narrower than they would give wherever soft and stiff ones both take part. A cross-section is for direct capture by many phonons alone, into one final structure, and is the coefficient over √(3kT/m), with the density-of-states mass. It leaves out capture through excited or hydrogen-like states, other vibrations, Auger capture and light, so a real one can be far larger. The carrier is taken to be in its band, though many oxides trap holes by themselves. A host's atom between the sites, with an empty site beside it, has sometimes just swung aside by about 1 Å, with its bonds whole. A small v is a vacancy.", "band_gap_eV": {"HSE06": 8.11, "DD-r²SCAN": 10.15, "HISS": 9.45, "r²SCAN": 7.15}, "level_above_valence_band_eV": {"HSE06": 7.9, "DD-r²SCAN": 9.06, "HISS": 8.68, "r²SCAN": 7.08}, "distance_between_the_minima_u½Å": {"HSE06": 3.13, "DD-r²SCAN": 3.25, "HISS": 3.27, "r²SCAN": 3.06}, "longest_move_of_an_atom_Å": {"HSE06": 0.47, "DD-r²SCAN": 0.49, "HISS": 0.49, "r²SCAN": 0.46}, "part_of_each_relaxation_energy_from_ions_beyond_the_cell_eV": 0.39, "states": [{"charge": 0, "net_spin_μB": 0, "structure_in_HSE06": "A 4-fold site of O is empty.", "relaxation_energy_eV": {"HSE06": 1.87, "DD-r²SCAN": 2.0, "HISS": 2.02, "r²SCAN": 1.83}, "phonon_energy_meV": {"HSE06": 39, "DD-r²SCAN": 40, "HISS": 39, "r²SCAN": 39}, "Huang_Rhys_factor": {"HSE06": 42.0, "DD-r²SCAN": 44.0, "HISS": 45.0, "r²SCAN": 40.0}}, {"charge": -1, "net_spin_μB": 1, "structure_in_HSE06": "A 4-fold site of O is empty. Of the host's other atoms, these have drawn together: Al–Al from 3.22 to 2.68 Å. Of the host's other atoms, these have drawn apart: Al–O from 1.97 to 2.63 Å.", "relaxation_is_a_rough_one_from_an_extended_curve_in": "HSE06, DD-r²SCAN, HISS and r²SCAN", "relaxation_energy_eV": {"HSE06": 1.64, "DD-r²SCAN": 1.7, "HISS": 1.73, "r²SCAN": 1.52}, "phonon_energy_meV": {"HSE06": 36, "DD-r²SCAN": 37, "HISS": 37, "r²SCAN": 36}, "Huang_Rhys_factor": {"HSE06": 38.0, "DD-r²SCAN": 39.0, "HISS": 39.0, "r²SCAN": 35.0}}], "electron_capture": {"reaction": "v_O(0) + e⁻ → v_O(-1)", "centre": "neutral", "energy_released_eV": {"HSE06": 0.21, "DD-r²SCAN": 1.09, "HISS": 0.76, "r²SCAN": 0.08}, "barrier_rests_on_an_extended_curve_in": "HSE06, DD-r²SCAN and r²SCAN", "barrier_on_the_curves_eV": {"DD-r²SCAN": 0.07}, "Marcus's_barrier_eV": {"HSE06": 0.34, "DD-r²SCAN": 0.08, "HISS": 0.17, "r²SCAN": 0.38}, "absorbed_light_that_frees_the_carrier_eV": {"HSE06": 2.08, "DD-r²SCAN": 3.1, "HISS": 2.78, "r²SCAN": 1.91}, "direct_multiphonon_cross_section_at_300_K_cm²": {"HSE06": 1.4e-21, "DD-r²SCAN": 4.8e-17, "HISS": 1.1e-18, "r²SCAN": 2.5e-22}, "its_range_among_the_hybrids_in_decades": 4.5, "in_HSE06": {"coupling_eV_per_u½Å": 0.0066, "coupling_taken_at": "v_O(-1)", "Sommerfeld_factor_at_300_K": 1.0, "coefficient_at_300_K_cm³_per_s": 2.7e-14, "cross_section_cm²": {"150 K": 1.8e-24, "450 K": 3e-20}, "its_activation_energy_near_300_K_eV": 0.22}}, "hole_capture": {"reaction": "v_O(-1) + h⁺ → v_O(0)", "centre": "attractive", "energy_released_eV": {"HSE06": 7.9, "DD-r²SCAN": 9.06, "HISS": 8.68, "r²SCAN": 7.08}, "barrier_on_the_curves_eV": {"HSE06": "over 2.5", "DD-r²SCAN": "over 2.5", "HISS": "over 2.5", "r²SCAN": "over 2.5"}, "Marcus's_barrier_eV": {"HSE06": "over 2.5", "DD-r²SCAN": "over 2.5", "HISS": "over 2.5", "r²SCAN": "over 2.5"}, "emitted_light_eV": {"HSE06": 6.03, "DD-r²SCAN": 7.05, "HISS": 6.66, "r²SCAN": 5.24}, "its_width_at_0_K_eV": {"HSE06": 0.72, "DD-r²SCAN": 0.73, "HISS": 0.73, "r²SCAN": 0.72}, "doubts_on_the_cross_section": "In HSE06 the capture releases over three times its relaxation energy, where one vibration gives far too little, and other routes usually take over. The coupling along the line is very weak, as it is where symmetry forbids it, so other vibrations, or a band just past the edge, may carry the capture. An attractive centre often captures much faster through its hydrogen-like states.", "direct_multiphonon_cross_section_at_300_K_cm²": {"HSE06": "under 1e-24", "DD-r²SCAN": "under 1e-24", "HISS": "under 1e-24", "r²SCAN": "under 1e-24"}, "in_HSE06": {"coupling_eV_per_u½Å": 0.0004, "coupling_taken_at": "v_O(-1)", "Sommerfeld_factor_at_300_K": 15.0}}, "agreement_between_methods": {"the_level_lies": {"in the gap's upper half": "HSE06, DD-r²SCAN, HISS and r²SCAN"}, "the_lower_barrier_on_the_curves_is": {"the electron's": "HSE06, DD-r²SCAN, HISS and r²SCAN"}, "the_electron's_capture_is": {"not inverted": "HSE06, DD-r²SCAN, HISS and r²SCAN"}, "the_hole's_capture_is": {"inverted": "HSE06, DD-r²SCAN, HISS and r²SCAN"}, "range_of_λ_among_the_hybrids_as_percent_of_its_mean": 7}, "atoms_in_HSE06": {"orbital_that_takes_the_carrier": "By Löwdin's projections at x = 0.5 and one k-point, which can make like atoms differ, it has 26% on Al2 (mostly s), 20% on Al4 (mostly p) and 13% on Al1 (mostly p), and 5% on the half of the atoms that is furthest from the defect.", "bonds_and_near_distances_that_change_most_Å_from_0_to_-1": ["Al1–O5 2.054 → 2.627", "Al1–Al3 3.429 → 2.958", "Al1–Al2 3.045 → 2.684", "Al1–O2 1.981 → 2.321", "Al4–Al2 3.431 → 3.610", "Al1–Al4 2.75 → 2.57", "Al5–O2 1.968 → 1.872", "O1–Al4 1.957 → 2.049", "Al1–O4 1.872 → 1.963", "O6–Al2 2.054 → 1.975"], "shortest_distances_between_a_vacancy's_neighbours_Å": ["Al–Al 2.67 → 2.64 (2.65 in the perfect crystal)", "Al–Al 2.75 → 2.57 (2.79 in the perfect crystal)", "Al–Al 2.75 → 2.79 (2.79 in the perfect crystal)", "Al–Al 3.04 → 2.68 (3.22 in the perfect crystal)", "Al–Al 3.43 → 2.96 (3.50 in the perfect crystal)", "Al–Al 3.43 → 3.61 (3.50 in the perfect crystal)"], "columns": "atom | place at x = 0, in Å from the defect's middle | move to x = 1, in Å | moments at x = 0 and 1, in μB", "nearest_atoms": ["Al1 | -1.57 -0.12 0.79 | 0.35 -0.05 -0.32 | 0.00 0.21", "Al2 | 0.68 -1.42 -0.79 | 0.01 -0.10 -0.05 | 0.00 0.19", "Al3 | 0.73 1.28 -1.33 | -0.01 -0.04 0.08 | 0.00 0.04", "Al4 | 0.74 1.28 1.33 | -0.07 0.05 0.05 | 0.00 0.17", "O1 | 2.17 1.25 0.00 | 0.01 0.01 0.00 | 0.00 0.02", "O2 | -0.91 1.15 2.16 | 0.00 0.09 0.14 | 0.00 0.06", "O3 | -0.74 -1.48 -2.16 | -0.03 -0.08 -0.11 | 0.00 0.04", "O4 | -2.56 1.26 0.00 | 0.04 -0.03 -0.01 | 0.00 0.01", "O5 | -3.10 -0.12 2.17 | -0.06 0.01 0.09 | 0.00 0.00", "O6 | 1.45 -2.74 -2.17 | 0.01 -0.02 -0.01 | 0.00 0.00", "Al5 | -1.65 -0.11 3.47 | -0.02 0.04 -0.08 | 0.00 0.01"]}, "curves_in_HSE06": {"columns": "x | Q in u½Å | the cell's energy in eV above its own minimum, of v_O(0) | of v_O(-1). Brackets mark a point that the curve leaves out, as one charge's electrons are changing their state there or before it, and a dash one that wasn't obtained.", "points": ["-0.93 | -2.90 | 2.689 | (3.365)", "-0.74 | -2.33 | 1.473 | (2.161)", "-0.54 | -1.68 | 0.656 | (1.355)", "-0.30 | -0.94 | 0.177 | (0.882)", "0.00 | 0.00 | 0.000 | (0.681)", "0.25 | 0.78 | 0.101 | (0.587)", "0.50 | 1.56 | 0.385 | 0.324", "0.75 | 2.35 | 0.842 | 0.089", "1.00 | 3.13 | 1.477 | 0.000", "1.32 | 4.13 | 2.564 | 0.168", "1.59 | 4.99 | 3.776 | 0.619", "1.88 | 5.87 | 5.301 | 1.416", "2.17 | 6.78 | 7.172 | 2.615"]}, "host_crystal": {"primitive_cell_Å": ["-4.7596 0.0000 0.0000", "2.3798 -4.1219 0.0000", "-2.3798 1.3740 4.3321"], "supercell_matrix": [[-2, -3, -1], [0, 2, -1], [3, 0, -1]], "nearest_image_Å": 12.7, "means_over_directions_in_r²SCAN": {"optical_permittivity": 3.1, "static_permittivity": 10.1, "mean_longitudinal_optical_phonon_meV": 108}, "masses_of_one_band_and_valley_in_HSE06": {"electron": {"density_of_states": 0.38, "harmonic_mean": 0.38}, "hole": {"density_of_states": 2.1, "harmonic_mean": 0.9}}}, "notes_on_the_results": {"notes_with_values_in_HSE06_unless_they_name_another_method": ["v_O(-1) is never the lowest charge (a negative U), by at least 0.04 eV: 0 and -2 are equal at 7.87 eV from the valence band's edge."]}, "run_times": ["HSE06 relaxation and search for lower electronic states in our DFT code, 3 runs (189 atoms): 18 to 21 s each on one H200.", "HSE06 in our DFT code: both charges' relaxations, the points of both curves, and the searches for lower electronic states (189 atoms): 125 s on one H200.", "HSE06 relaxation of the perfect supercell, and band edges in the primitive cell, in our DFT code (190 atoms): 22 s on one H200.", "HSE06 electron–phonon couplings with the band edges in our DFT code (189 atoms): 66 s on one H200.", "DD-r²SCAN in our DFT code: both charges' relaxations, the points of both curves, and the searches for lower electronic states (189 atoms): 221 s on one H200.", "DD-r²SCAN relaxation of the perfect supercell, and band edges in the primitive cell, in our DFT code (190 atoms): 14 s on one H200.", "HISS in our DFT code: both charges' relaxations, the points of both curves, and the searches for lower electronic states (189 atoms): 261 s on one H200.", "HISS relaxation of the perfect supercell, and band edges in the primitive cell, in our DFT code (190 atoms): 28 s on one H200.", "r²SCAN in our DFT code: both charges' relaxations, the points of both curves, and the searches for lower electronic states (189 atoms): 524 s on 32 vCPUs (Intel Xeon).", "r²SCAN relaxation of the perfect supercell, and band edges in the primitive cell, in our DFT code (190 atoms): 12 s on 32 vCPUs (AMD EPYC)."]}